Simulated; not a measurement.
{"formula": "NiFe2O4", "space_group": "Imma", "property": "the gap and the moments in a hybrid functional", "method": {"name": "a hybrid functional, starting from the crystal as relaxed in r²SCAN+U (U = 2.4 eV on Ni and 2.5 eV on Fe)", "program": "dft", "settings": {"hybrid": "r2SCANh"}, "run_in": "r²SCANh", "as_run": ["The DFT code calculated the crystal as relaxed in r²SCAN+U, with no atom moved and in its magnetic order, in r²SCANh, which has 10% exact exchange at every range, with the rest of exchange and correlation from r²SCAN."], "in_general": "Bands and any moments are made self-consistent in the hybrid from the ground state's magnetic order, with atoms held and without spin–orbit coupling. The less a crystal screens, the more exact exchange it needs. In our tests against 125 nonmagnetic solids' measured gaps, HSE06 was mostly nearer where PBE0 gave under 5 eV, which averaged 0.5 too wide. PBE0 was nearer above. Beyond 6.5 eV both fell short. The DFT code gives the levels and the moments, and our own scripts find the band edges among them.", "caveats": ["The real crystal is a cubic inverse spinel, with Ni and Fe mixed on the octahedral sites. This is an ordered model of it, in Imma, whose a and b axes lie at 45° to the cube's."]}, "notes": ["The DFT code calculated the crystal as relaxed in r²SCAN+U, with no atom moved and in its magnetic order, in r²SCANh, which has 10% exact exchange at every range, with the rest of exchange and correlation from r²SCAN."], "structure": {"cell": {"a": 5.931, "b": 5.904, "c": 8.333}, "sites": [["Ni", "4a", 0, 0, 0], ["Fe", "4c", 0.25, 0.25, 0.25], ["Fe", "4e", 0, 0.25, 0.6211], ["O", "8h", 0, 0.0145, 0.2481], ["O", "8i", 0.2411, 0.25, 0.0095]], "relaxed_in": "r²SCAN+U (U = 2.4 eV on Ni and 2.5 eV on Fe)", "starting_structure": "a calculated one from the Materials Project"}, "values": {"band_gap_by_r²SCANh_in_eV": 2.05}, "notes_on_the_results": {"notes": ["Band gap (r²SCANh): 2.05 eV, from the top of the valence bands at Γ in the majority spin to the bottom of the conduction bands at Γ in the other. The least direct gap within one spin is 2.41 eV, at the zone-boundary point k = (0, 0, 1). r²SCAN+U's own gap is 1.70 eV, and its least direct gap within one spin is 2.35 eV. Here k is in the reciprocal axes of the conventional cell.", "Moments in r²SCANh: Ni 1.64 (1.64 before), Fe1 3.96 (3.96 before), Fe2 3.73 (3.73 before) μB, with a net moment of 2.00 μB per formula unit."]}, "run_times": {"this_calculation": ["r²SCANh single point with band energies (14 atoms, 48 k-points, bands at 4 k-points, spin-polarised): 1.8 min on 16 vCPUs (Intel Xeon).", "PBEsol+U single point (14 atoms, 16 k-points, spin-polarised): 12 s on 4 vCPUs (Intel Xeon).", "r²SCANh single point (14 atoms, 48 k-points, spin-polarised): 70 s on 16 vCPUs (AMD EPYC).", "Together these used 48 vCPU-minutes."]}}